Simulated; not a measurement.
{"formula": "Na5BiTe4", "space_group": "Immm", "property": "refractive index and optical absorption", "method": {"name": "r²SCAN with spin–orbit coupling, by independent particles, with the shift that would give HSE06's gap without the coupling, and without excitons, local fields or phonons", "program": "dft", "known_error": "In our tests it missed 15 measured gaps of compounds of Tl, Pb or Bi by 0.4 eV on average, mostly too low, and eight refractive indices were 4% too high."}, "notes": ["Each transition is smeared by 0.1 eV, which limits how well an onset is placed.", "The remaining notes are on the crystal's structure and ground state.", "Without spin–orbit coupling, the gap in r²SCAN+rVV10 of a compound of Pb, Bi or Po can be far wider than the real one, as it is in PbTe and Bi₂Te₃.", "With spin–orbit coupling a gap in r²SCAN+rVV10 is usually too narrow, so it needn't be nearer the real one than the gap without."], "caution": "Some of these results are doubtful; see the notes after them.", "values": {"refractive_index_at_long_wavelengths": 2.81, "electronic_permittivity": 7.91, "refractive_index_at_589_nm": 3.3, "refractive_index_at_589_nm_by_polarisation": {"along a": 3.42, "along b": 3.2, "along c": 3.47}, "birefringence_at_long_wavelengths": 0.199, "birefringence_at_589_nm": 0.275, "abbe_number": null, "onset_of_direct_absorption_at_1_per_μm_eV": 1.46, "onset_above_band_gap_eV": 0.39, "onset_of_direct_absorption_at_10_per_μm_eV": 1.77, "direct_absorption_at_589_nm_per_μm": 33, "efficiency_of_an_ideal_solar_cell_0.5_μm_thick_by_direct_absorption_percent": 21.8}, "structure": {"cell": {"a": 4.723, "b": 8.498, "c": 16.801}, "sites": [["Na", "2a", 0, 0, 0], ["Na", "8l", 0, 0.2271, 0.3226], ["Bi", "2d", 0.5, 0, 0.5], ["Te", "4h", 0, 0.2536, 0.5], ["Te", "4j", 0.5, 0, 0.3056]], "relaxed_in": "r²SCAN+rVV10", "starting_structure": "a calculated one from the Alexandria database"}, "ground_state": {"method": "r²SCAN+rVV10", "program": "dft", "energy_above_hull_meV_per_atom": 82, "magnetic_order": "none"}, "notes_on_the_results": {"notes": ["Every transition is moved up by 0.29 eV, which without the coupling would make the least direct gap 1.84 eV, as in HSE06. The coupling narrows r²SCAN's least direct gap by 0.42 eV, to 1.13 eV, which the shift makes 1.42 eV. It narrows r²SCAN's band gap by 0.38 eV, and the same change turns the 1.46 eV in HSE06 into 1.08 eV.", "The absorption at 589 nm is rough: near that height above the edge, a sum on this k-mesh without the coupling is up to 60% off the converged absorption. The absorption that is given below without the coupling is the converged one.", "Some polarisation reaches 1 per μm at 1.45 eV, and at 1.59 eV all of them do, a spread of 0.14 eV. By axis, it is first reached at 1.45 eV along a, 1.45 eV along b and 1.59 eV along c.", "Up to 8 eV, the mean ε₂, smoothed by 0.1 eV, has peaks of 9.4 at 2.1 eV, 8.7 at 2.6 eV, 8.7 at 3.5 eV and 5.6 at 6.1 eV.", "Light of 589 nm lies above the direct gap, so the index there is the real part of a complex one, which we haven't tested and which can change fast with the wavelength. The mean index doesn't rise from 656 nm to 486, where it is 3.81 and 2.97, so it has no Abbe number.", "Sunlight (AM1.5G) offers 44.7 mA/cm² above the band gap of 1.08 eV, of which a film 500 nm thick on a mirror, with no reflection at its front, absorbs 30.6 by direct transitions. With only the radiative loss of a perfect absorber with that gap, a film's efficiency would be 21.8%. With so indirect a gap a real film also absorbs with a phonon's help, as silicon does, and could be far more efficient.", "Without the coupling, by the same functional and shift, absorption would reach 1 per μm at 1.96 eV, which is 0.50 eV above its band gap of 1.46 eV; the spread between polarisations would be 0.50 eV; at 589 nm the absorption would be 3.4 per μm and the index 3.38; a film's efficiency would be 16.7%."]}, "run_times": {"this_property": ["r²SCAN single point, 2 runs (10 atoms): 6 s (45 k-points) and 29 s (135 k-points) on 4 vCPUs (Intel Xeon).", "r²SCAN single point with band energies, 2 runs (10 atoms, 45 k-points): 21 s (bands at 11 k-points) and 34 s (bands at 46 k-points) on 4 vCPUs (Intel Xeon).", "HSE06 single point with band energies (10 atoms, 48 k-points, bands at 3 k-points): 27 s on 16 vCPUs (Intel Xeon).", "r²SCAN+SOC single point with band energies (10 atoms, 45 k-points, with a search for the band edges over many further k-points): 18 s on 16 vCPUs (Intel Xeon).", "r²SCAN+SOC single point with independent-particle optics (10 atoms, 80 k-points, 2,160-point k-mesh for the optics, 242 bands): 13 min on 16 vCPUs (Intel Xeon).", "r²SCAN single point with independent-particle optics (10 atoms, 80 k-points, 2,160-point k-mesh for the optics, 121 bands): 72 s on 16 vCPUs (Intel Xeon).", "r²SCAN single point with independent-particle optics (10 atoms, 48 k-points, 121 bands, k·p interpolation between the k-points): 2.7 min on 4 vCPUs (Intel Xeon).", "Together these used 4.2 vCPU-hours."]}}